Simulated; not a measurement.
{"material": "amorphous Ge₂₀As₁₉Te₆₁", "nominal_atomic_percent": {"As": 19.0, "Ge": 20.0, "Te": 61.0}, "how_its_cells_were_made": "A learned potential (a NEP) cooled 6 melts of about 100 atoms (starting temperature 1200 K) at 0.7 K/ps, under 0.3 GPa, and another, PET-MAD, annealed them. VASP, in r²SCAN+rVV10 without spin, then relaxed each glass's atoms and volume at 0 K. The melts were cooled under a load, which was chosen to bring six trial glasses near their measured densities. So fast a quench leaves more disorder than a real glass has, and the composition may really crystallise or unmix.", "cell": "Number 5 of 6. One cell's values scatter about the glass's.", "atoms_in_the_cell": {"As": 18, "Ge": 20, "Te": 60}, "structure": {"method": "A learned potential's quench, last relaxed in r²SCAN+rVV10 by our DFT code.", "cubic_cell_side_angstrom": 14.923, "positions_angstrom": {"As": [[6.38, 9.8, 7.6], [9.63, 9.87, 5.8], [11.88, 9.12, 5.11], [4.58, 10.98, 6.41], [5.88, 2.81, 12.08], [4.82, 8.76, 9.39], [9.56, 10.56, 9.39], [8.56, 3.4, 2.72], [7.86, 9.26, 14.24], [6.94, 13.77, 11.38], [7.42, 1.48, 3.92], [10.69, 12.08, 10.98], [4.23, 1.02, 11.87], [0.79, 12.61, 4.84], [7.86, 6.9, 0.09], [3.11, 5.84, 7.38], [4.29, 8.96, 4.96], [9.26, 5.53, 5.61]], "Ge": [[13.76, 3.58, 13.24], [12.02, 7.43, 6.95], [0.1, 5.85, 4.76], [1.83, 5.95, 0.94], [10.86, 9.89, 2.02], [10.79, 11.38, 7.41], [9.77, 13.94, 3.62], [2.54, 8.1, 6.49], [7.59, 2.75, 8.37], [14.78, 3.72, 9.66], [2.61, 4.1, 12.27], [11.8, 1.44, 1.3], [9.67, 6.23, 13.41], [4.73, 0.37, 9.53], [10.59, 2.79, 14.6], [13.45, 12.92, 1.35], [4.58, 12.39, 2.66], [10.86, 3.59, 10.79], [4.11, 4.93, 0.57], [1.83, 14.69, 8.12]], "Te": [[2.3, 14.61, 5.54], [11.14, 7.51, 3.15], [14.28, 1.7, 0.56], [5.55, 6.44, 13.8], [5.49, 4.77, 2.77], [7.48, 11.95, 8.64], [8.84, 12.59, 12.77], [5.69, 3.99, 9.68], [0.29, 8.38, 5.25], [14.81, 14.39, 3.1], [13.86, 2.12, 7.73], [2.35, 9.44, 8.73], [12.86, 5.27, 10.72], [13.46, 10.41, 1.91], [8.66, 4.62, 11.65], [10.52, 9.57, 14.38], [1.25, 5.94, 9.34], [10.84, 2.14, 3.61], [6.73, 0.37, 7.8], [12.71, 14.2, 5.25], [0.77, 5.75, 13.47], [2.4, 11.09, 3.42], [5.06, 10.3, 11.47], [14.28, 14.66, 9.0], [3.52, 14.65, 1.63], [5.42, 14.23, 13.55], [0.72, 2.2, 11.66], [12.86, 5.1, 6.05], [6.05, 12.6, 4.86], [14.82, 4.84, 2.37], [2.86, 9.2, 13.91], [10.95, 13.79, 1.1], [9.02, 11.13, 3.51], [10.31, 13.93, 6.96], [7.83, 7.27, 4.23], [5.9, 11.16, 0.83], [2.13, 4.42, 5.5], [10.57, 7.89, 11.63], [13.14, 8.75, 8.93], [5.75, 7.05, 6.12], [11.57, 5.19, 14.9], [7.15, 4.04, 6.14], [3.43, 13.05, 9.36], [4.88, 2.26, 3.75], [2.62, 13.49, 14.21], [14.7, 11.69, 11.86], [9.65, 6.84, 7.87], [10.54, 14.45, 9.75], [10.27, 2.73, 8.39], [14.4, 13.68, 13.88], [1.94, 8.45, 1.52], [13.42, 11.09, 7.49], [11.61, 1.63, 12.43], [7.71, 8.86, 11.61], [3.27, 2.67, 14.55], [7.45, 14.42, 2.2], [0.37, 9.15, 12.67], [3.02, 2.07, 8.48], [7.98, 1.27, 11.75], [8.1, 2.65, 0.24]]}}, "density": {"method": "The volume that VASP's r²SCAN+rVV10 gave after the learned potential's quench.", "known_error": "It was about 4% under the measured density in 32 chalcogenide glasses and films.", "g_per_cm3": 5.22}, "thermal_conductivity": {"method": "Calculated by the harmonic theory of Allen and Feldman, in r²SCAN+rVV10 without spin, by our plane-wave PAW DFT code. That relaxed the cell's atoms again at its volume, to 0.003 eV/Å, and found its force constants by perturbation theory, at 300 eV and Γ. They were interpolated to 4×4×4 wavevectors, with the long-ranged forces of the Born charges. A mode's diffusivity sums its couplings to the others by the heat flux, and we gave that sum's delta function a Gaussian's standard deviation of 0.3 meV, which is four spacings of the lower half of the modes. The modes have Bose–Einstein statistics, and the structure is frozen at every temperature. Anharmonicity, the long free paths of sound waves, any electrons' heat and a film's interfaces are left out.", "known_error": "It usually reads low, and it failed its check on changes. For about 35 chalcogenide glasses and films at room temperature, it gave a median of about 0.75 of the measured value, and 0.6 to 1.15 for eight in ten. Most bulk selenides read about 0.7, as did Ge₂Sb₂Te₅, the best-measured film, while one laboratory's films and two Te-rich glasses mostly read high. It followed the changes among bulk Ge–Ga–Se glasses, but among like tellurides it did worse than assuming none. Other temperatures are unchecked, and many such glasses soften or crystallise below 600 K.", "at_300_k_w_per_m_k": 0.131, "along_x_y_and_z_at_300_k_w_per_m_k": [0.14, 0.128, 0.126], "by_temperature_w_per_m_k": {"100 K": 0.123, "150 K": 0.128, "200 K": 0.13, "250 K": 0.131, "300 K": 0.131, "400 K": 0.132, "500 K": 0.132, "600 K": 0.132}}, "dielectric_response": {"method": "Perturbation theory in r²SCAN+rVV10 by our DFT code, on one shifted k-point, with the ions' part from the harmonic modes at Γ. One soft mode can dominate that part in a cell.", "known_error": "These weren't checked against measurements, and defect levels in a quenched cell's gap can inflate them. In 99 chalcogenide cells the electronic constant was a median 6% above that of a method in VASP, and the static one 9%. In this cell, the program warned that the k-points may be too few for this response.", "electronic_dielectric_constant": 14.8, "static_dielectric_constant": 25.2, "mean_born_charges_e": {"As": 0.76, "Ge": 2.08, "Te": -0.92}}, "run_times": ["r²SCAN+rVV10 relaxation, perturbation theory with a field and Allen–Feldman sums in our DFT code (98 atoms): 1,243 s on 16 vCPUs (AMD EPYC)."]}